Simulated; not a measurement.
{"series": "Decomposition of M(iPr-dad)2 in the gas", "what_changes": "the metal M", "about": "These values are gathered from the members' own records, and the series may have further members that aren't given here. A pair of members is compared in the methods that have both. The methods disagree on it if two put it in opposite orders, each by more than any stated margin, and it's otherwise too close to tell if one is within that margin. Signs are counted likewise. A percentage is null where the mean size is within the margin. Agreement between methods doesn't show that they're right.", "quantities": [{"quantity": "log10 of the forward rate per second of the first step of decomposition, or of a ceiling on it, at 300 °C", "methods_and_checks": ["Single points in Gaussian bases in the DFT code, on PBE0-D3(BJ) structures, for the single steps that a search with the learned potential OrbMol-v2 found likeliest. Saddles have transition-state theory's rates, and bonds that break without one a ceiling, from rejoining at every collision. The rates are for 10 Pa of the vapour in 100 Pa of N2, and are forward ones alone, so less is lost where the products rejoin. Surfaces, chains and routes of several steps aren't counted, and can be far faster. Against 5 measured rates of silanes' and aluminium alkyls' eliminations at high pressure, the rates were off by a mean factor of 18.1 in ωB97M-V, 19.8 in PBE0-D3(BJ) and 86.0 in r²SCAN-D4. As free-energy barriers, in ωB97M-V, 8 differences between them of over 0.2 eV (0.68 on average) were 29% off, and 100% had the right sign. So ωB97M-V missed our pass mark (tenfold, with differences under 50% off and 85% right in sign). No transition metal's rate was checked, nor the slowing at low pressure."], "members": [{"member": "Co(iPr-dad)2", "note": "In ωB97M-V at 300 °C the fastest is Co(iPr-dad)2 → Co(CH3CH(CH3)NCHCHNCHCH3)(iPr-dad) + CH3, which has only a ceiling. It's for single molecules, with no oligomer counted. Its own record has doubts.", "ωB97M-V": -0.4, "PBE0-D3(BJ)": 0.3, "r²SCAN-D4": 1.6, "ωB97M(2)": -0.5}, {"member": "Ni(iPr-dad)2", "note": "In ωB97M-V at 300 °C the fastest is Ni(iPr-dad)2 → Ni(iPr-dad) + iPr-dad, which has only a ceiling. It's for single molecules, with no oligomer counted. Its own record has doubts.", "ωB97M-V": -0.2, "PBE0-D3(BJ)": -0.4, "r²SCAN-D4": 0.8, "ωB97M(2)": 1.3}], "agreement": {"margin": 0.5, "all methods": {"on_each_member's_sign": {"agree": 0, "disagree": 0, "too_close_to_tell": 2}, "on_each_pair's_order": {"agree": 0, "disagree": 1}}, "PBE0-D3(BJ) against ωB97M-V": {"on_each_member's_sign": {"agree": 0, "disagree": 0, "too_close_to_tell": 2}, "on_each_pair's_order": {"agree": 0, "disagree": 0, "too_close_to_tell": 1}, "mean_difference": 0.25, "mean_absolute_difference_as_percent_of_the_mean_size": null, "mean_absolute_difference_in_changes_between_members_as_percent_of_their_mean_size": null}, "r²SCAN-D4 against ωB97M-V": {"on_each_member's_sign": {"agree": 0, "disagree": 0, "too_close_to_tell": 2}, "on_each_pair's_order": {"agree": 0, "disagree": 0, "too_close_to_tell": 1}, "mean_difference": 1.5, "mean_absolute_difference_as_percent_of_the_mean_size": null, "mean_absolute_difference_in_changes_between_members_as_percent_of_their_mean_size": null}, "ωB97M(2) against ωB97M-V": {"on_each_member's_sign": {"agree": 0, "disagree": 0, "too_close_to_tell": 2}, "on_each_pair's_order": {"agree": 0, "disagree": 0, "too_close_to_tell": 1}, "mean_difference": 0.7, "mean_absolute_difference_as_percent_of_the_mean_size": null, "mean_absolute_difference_in_changes_between_members_as_percent_of_their_mean_size": null}}}]}